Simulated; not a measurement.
{"conductor": "Hf (hcp)", "boundary": "(21-32) twin boundary", "disorientation_deg": 50, "series": ["The resistance of grain boundaries in Hf (hcp): twins by 180° about the boundary's normal", "The resistance of the (21-32) twin boundary in hcp conductors"], "method": "Landauer transmission at zero bias between two semi-infinite perfect crystals, from plane-wave PAW DFT in our DFT code, in r²SCAN, PBEsol, LAK (the meta-GGA of Lebeda, Aschebrock and Kümmel) and PBEsol+SOC (with spin–orbit coupling), all on one structure. The junction's potential comes from a slab of 112 atoms, with about 15 Å or more of each crystal, k-points that span 38 Å or more, a Gaussian smearing of 0.1 eV and no search for lower electronic states. Each crystal's potential comes from a bulk run of its own. The plane waves fade out smoothly around 330 eV in r²SCAN, 300 eV in PBEsol, 570 eV in LAK and 300 eV in PBEsol+SOC. The conductance per area, G, is averaged over the electrons' energies at 300 K, with the atoms at rest, and is summed over 811 inequivalent k-points in r²SCAN, which the program refined. With G₁ and G₂ the perfect crystals' ballistic conductances, the specific resistance is 1/G − (1/G₁ + 1/G₂)/2, a formula that takes the arriving electrons' directions to be randomised. 1 fΩ m² is 10⁻¹⁵ Ω m². In r²SCAN, PBEsol, LAK and PBEsol+SOC we left out the program's second self-consistent run, at 300 K and on refined k-points.", "structure_found_by": "The clean boundary is flat, ordered and at 0 K. 1,126 trials on interatomic potentials, ranked by the learned potential PET-MAD, proposed its forms. r²SCAN relaxed the best in a periodic bicrystal, whose boundaries are about 13 Å apart, and this is the lowest that ended soundly, or the simplest that ties with it. It was then set between two perfect crystals at r²SCAN's lattice, which were held at the offset of that bicrystal's grains, and r²SCAN relaxed the 24 Å between them again, in a slab with about 7 Å or more of each.", "tests": "On 15 ordered grain boundaries in 11 conductors, 25 Å of each crystal in the slab changed the resistance by at most 0.5%. Relaxing a region about 10 Å thicker around each of those boundaries changed its resistance by at most 2%. As a second code, SIESTA with TBtrans repeated 200 of our smaller ordered boundaries in PBEsol, on the same structures and by the same formula. Of those, 95 had a guest, and 183 were drawn at random. It gave no result on 2 more. Our DFT code's whole resistance differed from SIESTA's by a median 1.3%, and by at most 20%.", "lab_check": "This method missed its lab check. As a share of what measured polycrystals show for each boundary crossed, which is itself uncertain by up to twofold, the median resistance of clean coincidence boundaries was about 90% in Al, 20% in Cu and 20% in Ni. Against less certain measurements it was about 50% in Au and 80% in Mo. Aluminium's coherent twin resisted 9 times as much as in its one measurement, in each of two programs. Earlier studies by this method missed too, as real boundaries in bulk metals resisted more than the calculated ones.", "results": {"r²SCAN": {"specific_resistance_fOhm_m2": 2.51, "conductance_per_fOhm_m2": 0.225, "perfect_crystal's_ballistic_conductance_per_fOhm_m2": 0.518, "percent_of_channels_reflected": 56.6, "program's_estimate_of_the_k_sum's_error_in_the_conductance_percent": 0.7}, "PBEsol": {"specific_resistance_fOhm_m2": 2.49, "conductance_per_fOhm_m2": 0.2285, "perfect_crystal's_ballistic_conductance_per_fOhm_m2": 0.531, "percent_of_channels_reflected": 57.0, "program's_estimate_of_the_k_sum's_error_in_the_conductance_percent": 0.7}, "LAK": {"specific_resistance_fOhm_m2": 2.52, "conductance_per_fOhm_m2": 0.2233, "perfect_crystal's_ballistic_conductance_per_fOhm_m2": 0.509, "percent_of_channels_reflected": 56.2, "program's_estimate_of_the_k_sum's_error_in_the_conductance_percent": 0.7}, "PBEsol+SOC": {"specific_resistance_fOhm_m2": 2.34, "conductance_per_fOhm_m2": 0.2336, "perfect_crystal's_ballistic_conductance_per_fOhm_m2": 0.516, "percent_of_channels_reflected": 54.7, "program's_estimate_of_the_k_sum's_error_in_the_conductance_percent": 0.8}}, "range_across_methods_as_percent_of_their_mean": 7.0, "resistivity_that_one_such_boundary_across_a_line_every_10_nm_would_add_uOhm_cm": {"r²SCAN": 25.1, "PBEsol": 24.9, "LAK": 25.2, "PBEsol+SOC": 23.4}, "copper_calculated_likewise": {"boundary": "Σ5 (210)[001] symmetric tilt boundary", "specific_resistance_fOhm_m2": {"r²SCAN": 0.142, "PBEsol": 0.14, "LAK": 0.146}, "this_boundary's_over_that": {"r²SCAN": 18, "PBEsol": 18, "LAK": 17}}, "the_boundary": {"about": "In r²SCAN, for the clean boundary in the periodic bicrystal. A bond joins atoms within 3.84 Å. An atom is disturbed if its neighbours lie, as a root mean square, over a tenth of the shortest bond from their places in either grain. The grains are distorted even in their middles, so the bicrystal's two boundaries interact. ", "lattice_constants_A": [3.198, 3.198, 5.047], "energy_J_m2": 0.988, "excess_volume_A3_per_A2": 0.08, "repeat's_area_A2": 46.2, "the_boundary's_plane_is": "a glide plane", "disturbed_atoms_per_nm2": 30.3, "net_bonds_missing_per_nm2": 4.3, "shortest_distances_A": {"bicrystal": {"Hf–Hf": 2.8}, "bulk": {"Hf–Hf": 3.13}}}, "its_electrons": {"method": "r²SCAN", "percent_reflected_at_0.15_eV_below_the_Fermi_level_at_it_and_0.15_eV_above": [59, 57, 56]}, "structure": {"repeat_in_the_plane_A": [[5.9747, 0.0, 0.0], [2.5502, 7.7385, 0.0]], "lower_crystal": {"fills_the_heights_below_A": 0.524, "vectors_A": [[5.9747, 0.0, 0.0], [2.5502, 7.7385, 0.0], [-0.8561, 2.9261, 0.967]], "atoms_A": [["Hf", -0.437, 8.069, 6.648], ["Hf", 2.55, 7.408, 6.003]]}, "atoms_between_A": [["Hf", 3.82, 5.988, 0.843], ["Hf", 3.401, 0.511, 1.164], ["Hf", 0.411, 1.176, 1.816], ["Hf", 2.545, 3.43, 2.137], ["Hf", 5.536, 4.102, 2.769], ["Hf", 7.673, 6.366, 3.1], ["Hf", 4.684, 7.029, 3.753], ["Hf", 4.254, 1.554, 4.089], ["Hf", 1.258, 2.218, 4.721], ["Hf", 3.417, 4.474, 5.018], ["Hf", 6.4, 5.131, 5.665], ["Hf", 2.556, 7.412, 6.009], ["Hf", 2.991, 0.324, 6.677], ["Hf", 5.096, 2.579, 7.025], ["Hf", 2.098, 3.281, 7.553], ["Hf", 4.28, 5.518, 7.879], ["Hf", 7.262, 6.192, 8.594], ["Hf", 0.908, 0.762, 8.936], ["Hf", 3.89, 1.361, 9.703], ["Hf", 5.935, 3.573, 9.889], ["Hf", 2.872, 4.233, 10.263], ["Hf", 5.171, 6.599, 10.723], ["Hf", 2.315, 7.183, 11.511], ["Hf", 1.665, 1.832, 12.082], ["Hf", 6.943, 4.762, 12.487], ["Hf", 3.956, 4.762, 12.815], ["Hf", 4.653, 1.832, 13.22], ["Hf", 5.302, 7.183, 13.791], ["Hf", 2.184, 6.599, 14.58], ["Hf", 5.859, 4.233, 15.039], ["Hf", 2.948, 3.573, 15.414], ["Hf", 0.903, 1.361, 15.6], ["Hf", 3.896, 0.762, 16.367], ["Hf", 4.275, 6.192, 16.709], ["Hf", 7.267, 5.518, 17.424], ["Hf", 5.085, 3.281, 17.75], ["Hf", 2.108, 2.579, 18.278], ["Hf", 5.978, 0.324, 18.625], ["Hf", 5.544, 7.412, 19.293], ["Hf", 3.413, 5.131, 19.637], ["Hf", 6.404, 4.474, 20.284], ["Hf", 4.245, 2.218, 20.582], ["Hf", 1.267, 1.554, 21.214], ["Hf", 7.671, 7.029, 21.549], ["Hf", 4.685, 6.366, 22.203], ["Hf", 2.548, 4.102, 22.533], ["Hf", 5.533, 3.43, 23.166], ["Hf", 3.399, 1.176, 23.487], ["Hf", 0.413, 0.511, 24.139], ["Hf", 6.807, 5.988, 24.46]], "upper_crystal": {"fills_the_heights_above_A": 24.779, "vectors_A": [[-5.9747, 0.0, 0.0], [-2.5502, -7.7385, 0.0], [0.8561, -2.9261, 0.967]], "atoms_A": [["Hf", 8.962, -0.33, 19.299], ["Hf", 5.975, 0.33, 18.655]]}}, "notes_on_the_results": {"doubts": ["An atom moved by 0.2 Å in the last relaxation, so this form differs from the bicrystal's."]}, "run_times": ["r²SCAN relaxation between two leads, in our DFT code (78 atoms): 490 s on 32 vCPUs (AMD EPYC 9755).", "r²SCAN transmission in our DFT code (112 atoms): 122 s on one H100.", "PBEsol transmission in our DFT code (112 atoms): 111 s on one H100.", "LAK transmission in our DFT code (112 atoms): 202 s on one H100.", "PBEsol+SOC transmission in our DFT code (112 atoms): 734 s on one H100."]}